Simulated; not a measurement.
{"formula": "CsPrS2", "space_group": "R-3m", "property": "dielectric response", "method": {"name": "r²SCAN perturbation theory for the field, and r²SCAN+rVV10 finite displacements for the vibrations, at 0 K", "program": "our DFT code", "known_error": "In our tests against measurements, in r²SCAN, electronic permittivities of main-group and closed-shell compounds were typically 4% too high (65 crystals), and static ones under 20 were 4% off (85, mostly measured at room temperature), but no tested crystal had 4f in the core without being an oxide."}, "notes": ["The indices and the reflectance, at normal incidence, hold well below the gap and above the vibrations, and the polarisability is by Clausius and Mossotti's relation. A single permittivity is a mean over directions, and the single index and the reflectance follow from the mean electronic permittivity. The principal indices are listed lowest first, and the birefringence is their spread.", "Tensors have x along a and y in the plane of a and b, and a Born tensor is that of the atom at its site's listed position, with a row for each direction of the field.", "The listed frequencies are harmonic, at Γ and transverse, with each degenerate set given once. Stability away from Γ wasn't calculated.", "The remaining notes are on the crystal's structure and ground state.", "Pr is calculated as trivalent, with its 4f electrons held in the core, so their moment and levels are left out. Its PAW file is pslibrary's, regenerated with an added f projector that was set by agreement with VASP.", "The gap in r²SCAN+rVV10 is usually too narrow, but the 4f levels that are left out, above all Pr's and Tb's, can really lie inside a wide gap, and make the real one narrower still."], "values": {"static_permittivity": 12.5, "electronic_permittivity": 4.65, "ionic_permittivity": 7.81, "refractive_index": 2.16, "principal_refractive_indices": [2.032, 2.215, 2.215], "birefringence": 0.183, "reflectance_below_the_gap": 0.134, "electronic_polarisability_Å3_per_formula_unit": 16.5, "static_permittivity_tensor": [[14.4, 0, 0], [0, 14.4, 0], [0, 0, 8.68]], "electronic_permittivity_tensor": [[4.91, 0, 0], [0, 4.91, 0], [0, 0, 4.13]], "born_charges_e": [{"site": "Cs", "mean": 1.41, "tensor": [[1.09, 0, 0], [0, 1.09, 0], [0, 0, 2.05]]}, {"site": "Pr", "mean": 3.72, "tensor": [[4.5, 0, 0], [0, 4.5, 0], [0, 0, 2.17]]}, {"site": "S", "mean": -2.57, "tensor": [[-2.8, 0, 0], [0, -2.8, 0], [0, 0, -2.11]]}], "infrared_active_frequencies_cm-1": [59, 104, 163, 223], "permittivity_that_each_adds": [0.03, 0.79, 6.26, 0.73], "other_optical_frequencies_cm-1": [204, 260], "highest_polar_longitudinal_frequency_cm-1": 280}, "structure": {"cell": {"a": 4.242, "c": 24.194}, "sites": [["Cs", "3a", 0, 0, 0], ["Pr", "3b", 0, 0, 0.5], ["S", "6c", 0, 0, 0.23]], "relaxed_in": "r²SCAN+rVV10", "starting_structure": "a calculated one from the Materials Project"}, "ground_state": {"method": "r²SCAN+rVV10", "program": "our DFT code", "energy_above_hull_meV_per_atom": 0, "magnetic_order_without_4f_moments": "none"}, "notes_on_the_results": {"notes": ["Of the 7.81 that the ions add to the mean permittivity, 6.26 comes from the vibration at 163 cm⁻¹ (kinetic energy 75% S and 24% Pr), 0.79 from that at 104 cm⁻¹ (61% Cs, 24% Pr and 15% S) and 0.73 from that at 223 cm⁻¹ (66% S and 34% Pr). The polar vibrations' mean frequency, weighted by what each adds and taken over inverse squares, is 155 cm⁻¹.", "The lowest optical vibration's kinetic energy is 60% Cs and 34% Pr, and the highest one's 100% S.", "The structure's symmetry forbids piezoelectricity."]}, "run_times": {"this_property": ["Our DFT code, r²SCAN+rVV10 finite-difference Γ-point phonons with their ground state (4 atoms, 196 k-points): 1.8 min on 16 vCPUs (Intel Xeon).", "Our DFT code, r²SCAN DFPT permittivity and Born charges with their ground state (4 atoms, 196 k-points, 256-point k-mesh for the field's response in a reduced basis, 672-point k-mesh for the sum of the electric susceptibility): 2.2 min on 4 vCPUs (AMD EPYC).", "Together these used 38 vCPU-minutes."]}}